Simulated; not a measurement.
{"formula": "Ba8PdGa2", "space_group": "C2/m", "property": "relaxed structure and formation energy", "method": {"name": "r²SCAN+rVV10", "program": "dft", "known_error": "On layered crystals in our tests, it missed measured formation enthalpies by 0.08 eV per atom and volumes by 1.9% on average. Its competing phases and elements may have used any of our builds. Put on one zero, their energies agreed within 0.13 meV per atom in nine of ten, but about one magnetic run in fifty ended in another state."}, "notes": ["The hull is built from a list of measured and predicted phases of these elements, in the same method. Most of those were relaxed by a learned potential and then loosely by DFT, which in a few left the potential's cell as it was.", "In our tests the cohesive energies of 22 transition metals missed by 0.4 eV per atom on average, and a compound carries its elements' errors in proportion.", "The states at the Fermi level are averaged over about 0.1 eV.", "A label such as Ba1 counts that element's sites, in the structure's order.", "Our list of phases has no other structure of this formula, so none was compared.", "r²SCAN+rVV10 can give a metal moments that are too large, or that the real one lacks, and can choose the wrong order."], "caution": "Some of these results are doubtful; see the notes after them.", "values": {"formation_energy_eV_per_atom": -0.27, "energy_above_hull_meV_per_atom": 38, "cohesive_energy_eV_per_atom": 2.84, "band_gap_eV": 0.0, "states_at_fermi_level_per_eV_per_atom": 0.63, "unenhanced_sommerfeld_coefficient_mJ_per_K2_per_mol_of_atoms": 1.48, "density_g_per_cm3": 4.17, "volume_Å3_per_atom": 48.64, "magnetic_order": "ferrimagnetic", "kind_of_order_is_decided_in_this_method": false, "net_moment_μB_per_formula_unit": 0.5, "dimensions_of_bonding": 2, "is_polar": false, "nearest_neighbours_Å": {"Ba–Pd": 3.14, "Ba–Ga": 3.38}, "neighbours": {"Ba1": "2 Ga at 3.38 Å (84° apart) and 4 Ba (1 at 4.22, 1 at 4.32 and 2 at 4.35 Å)", "Ba2": "1 Pd at 3.16 Å, 2 Ga at 3.43 Å and 4 Ba (1 at 4.11, 2 at 4.24 and 1 at 4.32 Å)", "Ba3": "2 Ga at 3.40 Å (83° apart) and 2 Ba at 4.11 and 4.22 Å", "Ba4": "2 Pd at 3.14 Å (92° apart), 1 Ga at 3.59 Å and 5 Ba (2 at 4.24, 2 at 4.35 and 1 at 4.37 Å)", "Pd": "6 Ba (4 at 3.14 and 2 at 3.16 Å) [octahedron, angles 85 to 95°]", "Ga": "7 Ba at 3.38 to 3.59 Å"}, "lowest_mixture_of_other_formulas": [{"formula": "Ba3Ga2", "space_group": "C2/c", "share_of_atoms": 0.455, "formation_energy_eV_per_atom": -0.416, "structure_is_by_analogy": true}, {"formula": "Ba4Pd", "space_group": "C2/c", "share_of_atoms": 0.455, "formation_energy_eV_per_atom": -0.261, "structure_is_by_analogy": true}, {"formula": "Ba", "share_of_atoms": 0.091}], "energy_above_that_mixture_meV_per_atom": 38}, "structure": {"cell": {"a": 26.002, "b": 4.503, "c": 9.139, "beta": 90.74}, "sites": [["Ba", "4i", 0.1171, 0, 0.5213], ["Ba", "4i", 0.1214, 0, 0.9941], ["Ba", "4i", 0.2499, 0, 0.2611], ["Ba", "4i", 0.4862, 0, 0.7638], ["Pd", "2a", 0, 0, 0], ["Ga", "4i", 0.3482, 0, 0.7349]], "relaxed_in": "r²SCAN+rVV10", "before_relaxation": {"source": "a calculated one from the Alexandria database", "space_group": "C2/m", "cell": {"a": 26.021, "b": 4.555, "c": 9.299, "beta": 90.26}, "sites": [["Ba", "4i", 0.1172, 0, 0.5127], ["Ba", "4i", 0.1228, 0, 0.9952], ["Ba", "4i", 0.2512, 0, 0.2634], ["Ba", "4i", 0.4876, 0, 0.765], ["Pd", "2a", 0, 0, 0], ["Ga", "4i", 0.3456, 0, 0.7398]]}}, "notes_on_the_results": {"notes": ["DFT reaches this structure both by itself and after a learned potential has taken the relaxation's first steps. No distortion of lower symmetry was looked for, except any that an order of spins or orbitals brings, so the crystal may be unstable against one.", "The strongest bonds, judged by their lengths, form layers, and the shortest contact between those is Ba–Ba at 4.56 Å.", "The formation energy is relative to bcc Ba, fcc Pd (ferromagnetic in r²SCAN+rVV10, unlike the real metal; the moments lower that metal by about 10 meV per Pd atom) and α-Ga.", "The magnetic order is undecided, since a rougher run with opposed spins, which are slight within the atomic spheres, ended near or below parallel spins and wasn't followed up.", "In its magnetic order, a distortion shifts atoms by up to 0.02 Å, which is averaged out in the structure that is given.", "The Ba–Ba contact of 4.56 Å isn't counted as a bond, but is at most 5% longer than the bonds in Ba metal, so the crystal's bonding may well be three-dimensional after all."]}, "run_times": {"relaxation_and_ground_state": ["The learned potential PET-MAD, first guess at the structure, which DFT may not use (11 atoms): 10 s on 4 vCPUs (AMD EPYC).", "r²SCAN+rVV10 single point, 3 runs (11 atoms): from 15 s (60 k-points, light settings) to 52 s (25 k-points, spin-polarised) on 4 vCPUs (AMD EPYC), summing to 1.9 min.", "r²SCAN+rVV10 single point, 15 runs (spin-polarised, light settings): from 14 s (11 atoms, 60 k-points) to 6.3 min (44 atoms, 32 k-points) on 16 vCPUs (AMD EPYC), summing to 20 min.", "r²SCAN+rVV10 relaxation, 14 runs: from 26 s (11 atoms, 36 k-points, spin-polarised, 4 steps) to 5.1 min (22 atoms, 36 k-points, spin-polarised, 6 steps) on 16 vCPUs (AMD EPYC), summing to 31 min.", "r²SCAN+rVV10 single point with band energies (11 atoms, 288 k-points, bands at 130 k-points, spin-polarised): 2.9 min on 16 vCPUs (AMD EPYC).", "Together these used 14 vCPU-hours."]}}